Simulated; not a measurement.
{"formula": "CsSbF6", "space_group": "R-3", "property": "relaxed structure and formation energy", "method": {"name": "r²SCAN", "program": "dft", "known_error": "On oxides and halides in our tests, it missed measured formation enthalpies by 0.07 eV per atom and volumes by 1% on average. Its competing phases and elements may have used one too. Put on one zero, their energies agreed within 0.13 meV per atom in nine of ten, but about one magnetic run in fifty ended in another state."}, "notes": ["The values with spin–orbit coupling rest on a further run, with no atom moved. All the others leave it out.", "The hull is built from a list of measured and predicted phases of these elements, in the same method. Most of those were relaxed by a learned potential and then loosely by DFT, which in a few left the potential's cell as it was.", "The formation energy is relative to bcc Cs, rhombohedral Sb and F₂ molecules.", "The gap of a halide in r²SCAN is typically 25 to 35% too narrow, by our tests."], "values": {"formation_energy_eV_per_atom": -2.802, "energy_above_hull_meV_per_atom": 0, "cohesive_energy_eV_per_atom": 3.86, "band_gap_eV": 6.39, "gap_is_direct": false, "least_direct_gap_eV": 6.44, "density_g_per_cm3": 4.24, "volume_Å3_per_atom": 18.06, "magnetic_order": "none", "formation_energy_with_spin_orbit_eV_per_atom": -2.796, "band_gap_with_spin_orbit_eV": 6.39, "least_direct_gap_with_spin_orbit_eV": 6.45, "dimensions_of_bonding": 3, "is_polar": false, "nearest_neighbours_Å": {"Sb–F": 1.9, "Cs–F": 3.11}, "neighbours": {"Cs": "12 F (6 at 3.11 and 6 at 3.31 Å) [distorted CsF₁₂ cuboctahedron]", "Sb": "6 F at 1.90 Å [SbF₆ octahedron]", "F": "1 Sb at 1.90 Å and 2 Cs at 3.11 and 3.31 Å"}, "lowest_mixture_of_other_formulas": [{"formula": "CsSb2F11", "space_group": "P2_1/c", "share_of_atoms": 0.7, "formation_energy_eV_per_atom": -2.643, "structure_is_from": "the Materials Project"}, {"formula": "Cs3SbF8", "space_group": "P6_3mc", "share_of_atoms": 0.3, "formation_energy_eV_per_atom": -2.843, "structure_is_by_analogy": true}], "energy_above_that_mixture_meV_per_atom": -99}, "measured": ["Measured at an unlisted temperature: a = 7.904 Å and c = 8.261 Å (Journal of Crystallographic and Spectroscopic Research 14, 505, 1984; COD 1529843). The relaxed volume is 3.0% smaller. In the measured cell, the relaxed fractional coordinates put every atom within 0.12 Å of its measured place.", "The measured refractive index is 1.406, for light polarised along c, for white light, by grain immersion, on a powder (Swanson et al., NBS Monograph 25, Section 4, 1966).", "The measured refractive index is 1.4, for light polarised in the basal plane, for white light, by grain immersion, on a powder (Swanson et al., NBS Monograph 25, Section 4, 1966).", "Measured: volume 18.62 Å³/atom (diffraction)."], "structure": {"cell": {"a": 7.867, "c": 8.088}, "sites": [["Cs", "3a", 0, 0, 0], ["Sb", "3b", 0, 0, 0.5], ["F", "18f", 0.051, 0.2156, 0.6376]], "relaxed_in": "r²SCAN", "before_relaxation": {"source": "a measured one from the Crystallography Open Database", "space_group": "R-3", "cell": {"a": 7.904, "c": 8.261}, "sites": [["Cs", "3a", 0, 0, 0], ["Sb", "3b", 0, 0, 0.5], ["F", "18f", 0.0656, 0.2158, 0.6337]]}}, "notes_on_the_results": {"notes": ["DFT reaches this structure both by itself and after a learned potential has taken the relaxation's first steps. No distortion of lower symmetry was looked for, except any that an order of spins or orbitals brings, so the crystal may be unstable against one.", "Another structure of this formula, one from Alexandria in space group R-3m, lies 5 meV per atom above the crystal, which counts as a tie, and its volume is about 5% larger.", "The relaxed crystal is itself among the listed phases, one from the Materials Project, and the Materials Project or the COD lists a sample in its space group.", "No moments survive from a start with parallel spins.", "The band gap is indirect, from the zone-boundary point k = (0.5, 0, 0.5) to Γ. The least direct gap lies at Γ. Here k is in the reciprocal axes of the conventional cell."]}, "run_times": {"relaxation_and_ground_state": ["r²SCAN single point, 4 runs (8 atoms): from 5 s (54 k-points) to 10 s (275 k-points) on 4 vCPUs (AMD EPYC), summing to 30 s.", "r²SCAN relaxation, 2 runs (8 atoms, 6 steps): 8 s (81 k-points) and 8 s (54 k-points) on 4 vCPUs (AMD EPYC).", "r²SCAN single point with band energies, 2 runs (8 atoms, 81 k-points): 6 s (bands at 25 k-points) and 8 s (bands at 76 k-points) on 4 vCPUs (AMD EPYC).", "r²SCAN+SOC single point with band energies (8 atoms, 54 k-points, bands at 10 k-points): 11 s on 4 vCPUs (Intel Xeon).", "Together these used 4.7 vCPU-minutes."]}}